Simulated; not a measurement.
{"formula": "Ba3Au4Sn4", "space_group": "Immm", "property": "orbital make-up of the electronic states", "method": {"name": "r²SCAN, with Löwdin's projections of the states", "program": "our DFT code", "known_error": "In our tests on 61 crystals, our DFT code and VASP agreed within 0.05 eV on a centre and 1 point on a share nine times in ten, but another choice of orbitals often changes a share by 10 to 60% of itself, and typically moves a centre by 0.1 eV, or by 0.3 for an early metal's d and 0.7 for a metal's p."}, "notes": ["Our DFT code projects the states on free atoms' orbitals, made orthogonal by Löwdin's method, and our own script averages over energy, so counts and shares are approximate.", "A shell's centre is the mean energy of the middle 80% of its filled states, over all its element's atoms, and its marks are the means around their 10% and 90% points. Its count includes its share of the bonds, so a formally empty shell has one too.", "Energies are from the Fermi level, and states are counted down to −12 eV, or −17 for Ba 5p, Sn 5s and Sn 5p. A shell may have gaps between its marks, so its centre is a mean and needn't be a level. Weight in a distant band can pull a mark far out, and the centre too.", "Densities of states are of both spins, and are converged to about 5%, except beside narrow peaks and in dips. Those at the Fermi level are averaged over about 0.1 eV, so beside a steep edge they take in its tail.", "The rest of the states lies in shells that aren't named, such as most elements' outer s, or in no orbital, as between the atoms. Most metals' empty p shells aren't projected on, so their neighbours' counts and shares take in part of that weight.", "The empty d shell of Ba is projected on for the shares, and not for the counts.", "The d shell of Ba is wide enough to take in part of the neighbours' states, so its weight at the Fermi level can be too high.", "These states are calculated without spin–orbit coupling, which would split Au 5d, Ba 5p and Sn 5p."], "structure": {"cell": {"a": 4.784, "b": 4.784, "c": 28.102}, "sites": [["Ba", "2a", 0, 0, 0], ["Ba", "4j", 0.5, 0, 0.3526], ["Au", "4i", 0, 0, 0.4497], ["Au", "4j", 0.5, 0, 0.1954], ["Sn", "4i", 0, 0, 0.2503], ["Sn", "4j", 0.5, 0, 0.0974]], "relaxed_in": "r²SCAN", "starting_structure": "a calculated one from the Alexandria database"}, "values": {"filled_shells": {"Ba 5p": {"electrons_per_atom": 6.0, "centre_eV": -13.73, "lower_mark_eV": -13.9, "upper_mark_eV": -13.4}, "Au 5d": {"electrons_per_atom": 9.7, "centre_eV": -4.66, "lower_mark_eV": -5.5, "upper_mark_eV": -3.5}, "Sn 5s": {"electrons_per_atom": 1.7, "centre_eV": -7.08, "lower_mark_eV": -9.3, "upper_mark_eV": -2.4}, "Sn 5p": {"electrons_per_atom": 3.2, "centre_eV": -2.38, "lower_mark_eV": -6.3, "upper_mark_eV": -0.3}}, "states_at_the_fermi_level_per_eV_per_atom": 0.57, "mean_states_per_eV_per_atom_in_ranges_from_the_fermi_level": {"−1.5 to 0 eV": 0.54, "−0.3 to 0 eV": 0.64, "0 to 0.3 eV": 0.49, "0 to 1.5 eV": 0.4}, "shares_at_the_fermi_level_percent": {"Sn 5p": 52, "Ba 5d": 26, "Au 5d": 7, "Sn 5s": 3, "the rest": 12}, "states_at_the_fermi_level_per_eV_per_atom_of_its_element": {"Ba 5d": 0.54, "Au 5d": 0.11, "Sn 5s": 0.047, "Sn 5p": 0.82}}, "ground_state": {"method": "r²SCAN", "program": "our DFT code", "energy_above_hull_meV_per_atom": 35, "magnetic_order": "none"}, "notes_on_the_results": {"notes": ["Within 1.5 eV of the Fermi level the density of states, per eV and atom and averaged over about 0.1 eV, is highest (0.63) at −0.10 eV. It stays above half of that from −2.12 to +1.28 eV, which reaches beyond those 1.5 eV. Within 1.5 eV of the Fermi level it is lowest (0.28) at +1.40 eV."]}, "run_times": {"this_property": ["Our DFT code, r²SCAN single point with density of states, 2 runs (11 atoms, 8×8×8 k-mesh, 14×14×14 k-mesh for the density of states): 80 to 97 s each on 16 vCPUs (AMD EPYC).", "Of these, the runs added for the analysis of the shells (methods run: r²SCAN) used 21 vCPU-minutes.", "Of these, the runs added for the analysis of the Fermi level (methods run: r²SCAN) used 26 vCPU-minutes.", "A calculation may also rest on runs that weren't added for it."]}}